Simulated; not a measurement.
{"material": "amorphous SiO₂/largely crystalline HfO₂ with an oxide layer of 50% Dy and 50% Pa", "family": "dipole layers between amorphous silica and largely crystalline hafnia", "design": {"dopant": "Dy", "codopant": "Pa", "share": 50}, "added_cations_1e14_per_cm2": {"Dy": 3.63, "Pa": 3.63}, "method": "Learned potentials made this structure. NEP89 quenched the two films, and PET-MAD relaxed them, and then, with every mass set to 25 u, melted the middle of the stack at 5000 K, held it at 3200 K for 4.5 ps, cooled it to 1400 K in 9 ps and then to 100 K, and relaxed it. r²SCAN in our DFT code at 500 eV (PAW, Γ point, dipole correction) then relaxed it for up to 12 steps, towards 0.12 eV/Å. Atoms tagged 0 stayed where the potentials put them, and those tagged 2 moved as one body. The undoped stacks' and crystalline oxides' values were calculated beforehand in our DFT code, with the same PAW files. A threshold shift is the vacuum step of a blank, which is the same stack with a layer of HfO₂, less this stack's. The learned potential is poor for open 4f shells, so it melted Y in place of Dy, and only the DFT relaxation tells the two apart. There Dy is trivalent, with its 4f electrons held in the core, so their levels are left out of the gap.", "check_against_measurements": "This method missed its check: for six elements, differences between mean shifts were 0.32 V off, where 0.25 was allowed and predicting no change gives 0.44. That supports a large change's direction, and not its size. The other quantities are unchecked. Measured with Dy alone, in other stacks: about −0.25 V from a 1 nm cap, of which an unknown share reached the interface (Van Elshocht et al., Journal of Vacuum Science and Technology B 27, 209, 2009). No measured shift was compared for Pa.", "limits": "There is no silicon channel, gate metal or fixed charge, and the layer was put at the interface by hand. The potentials have no explicit long-range electrostatics. PET-MAD's energies favour large dipoles more than r²SCAN's do, so it probably exaggerates differences between layers. The slab's free faces can set its gap. The melt's height is fixed by an assumed volume for each oxide, which the added thickness mostly repeats.", "note": "This is one small glass. Its step scatters from glass to glass by 0.6 to 1.2 V, depending on the layer, so only the mean of many is a prediction. A state's shares are as our DFT code divides it among the atoms, and another division would give other shares.", "caution": "Some of these results are doubtful; see the notes after them.", "zero_of_the_shifts": "The blank only adds HfO₂ to HfO₂, which should shift nothing, yet its vacuum step lies 0.26 ± 0.05 V from that of the stack with no layer, for an unknown cause. So the zero of these shifts is unsure by about that much, and those from the blank were mostly more negative than the measured ones. This layer's mean shift is negative from the blank and positive from the stack with no layer, so the calculation doesn't show which way it moves a threshold.", "threshold_shift_of_all_cells_V": {"mean": -0.192, "standard_error": 0.068, "cells": 128, "mean_from_the_stack_with_no_layer": 0.073}, "r2SCAN": {"vacuum_step_hafnia_less_silica_eV": -0.939, "slab_gap_eV": 3.032, "highest_filled_state_shares": {"O": 0.91, "Si": 0.0, "Hf": 0.05, "Dy": 0.0, "Pa": 0.03}, "lowest_empty_state_shares": {"O": 0.11, "Si": 0.0, "Hf": 0.01, "Dy": 0.0, "Pa": 0.88}, "threshold_shift_V": 0.023, "largest_force_left_eV_per_angstrom": 0.118, "dopants": {"Dy": {"effective_coordination_number": 5.17, "oxygen_bond_angstrom": 2.262, "share_of_its_oxygens_on_Si": 0.65, "share_of_its_oxygens_on_Hf": 0.41}, "Pa": {"effective_coordination_number": 5.12, "oxygen_bond_angstrom": 2.174, "share_of_its_oxygens_on_Si": 0.09, "share_of_its_oxygens_on_Hf": 0.82}}, "Si_O_Si_bridges": 42, "oxygens_on_one_Si": 12, "O_O_bonds": 0}, "structure_from_the_learned_potentials": {"cell_angstrom": [10.5, 10.5, 30.0], "elements": "O O O O O O O O O O Si O O Si O Si O Si Si Si O O Si O Si Si O O O O O O O O O Si Si Si Si O O O O Si Si Si Si O O O O O O Si O Si Si Si O Si Si O O O Si O O O O O O O O O Hf O O Hf O O O O Hf Hf O Hf Hf O O O O O O O Hf Hf Hf O O O Hf O O O O Hf O O O O O Hf Hf O O O O Hf O O O Hf Hf O O Hf Hf O O O Hf O Hf O O Hf Hf O Hf O Hf O O O O O Dy O Pa O O O O Dy O O Pa O O Pa O O Dy Dy O O O Pa", "tags": "111111010110011001101100110001111110100000001100101011010100010101000000212212122222111121121111122112211112221212222211212122112222211111212211111111111111111111111111", "positions_angstrom": [[9.87, 6.584, 13.33], [4.942, 5.052, 12.831], [9.554, 10.123, 11.077], [1.402, 0.48, 10.149], [10.074, 4.742, 11.015], [8.875, 4.841, 15.042], [4.453, 9.65, 7.003], [9.937, 0.158, 13.71], [8.537, 1.467, 6.554], [8.569, 6.894, 11.054], [10.282, 5.348, 14.335], [7.376, 3.233, 5.241], [0.946, 4.693, 7.243], [3.513, 2.084, 12.987], [5.758, 0.101, 10.841], [6.876, 3.673, 9.165], [5.668, 2.308, 6.766], [5.979, 0.446, 12.431], [1.566, 2.071, 10.55], [7.638, 4.477, 6.282], [7.514, 4.7, 10.221], [6.972, 2.12, 9.654], [7.037, 1.801, 6.026], [3.736, 7.984, 9.062], [10.48, 9.971, 15.097], [10.461, 10.311, 9.755], [4.227, 7.091, 6.655], [0.634, 2.072, 6.834], [2.06, 8.692, 7.136], [8.375, 8.767, 12.956], [0.386, 4.129, 13.442], [3.707, 5.785, 10.525], [3.198, 4.917, 16.894], [0.265, 2.328, 11.491], [7.266, 6.62, 13.496], [10.15, 5.696, 7.267], [8.528, 7.163, 12.651], [1.544, 3.213, 7.572], [5.978, 0.838, 9.413], [6.539, 0.26, 5.649], [0.088, 8.867, 8.969], [5.784, 6.479, 8.632], [7.687, 3.846, 7.78], [4.573, 2.698, 7.892], [4.29, 6.275, 12.012], [4.683, 6.886, 9.768], [0.469, 8.68, 7.387], [9.09, 5.178, 6.142], [5.317, 7.348, 11.221], [5.279, 3.87, 8.807], [5.55, 9.761, 13.449], [10.352, 9.984, 6.611], [2.866, 2.378, 11.496], [8.91, 10.267, 12.536], [9.738, 0.863, 8.741], [10.008, 3.586, 12.166], [5.798, 6.813, 7.024], [8.933, 5.538, 10.231], [4.536, 1.378, 8.848], [9.944, 0.983, 7.141], [3.575, 8.362, 7.473], [2.644, 7.53, 16.873], [6.461, 5.6, 6.195], [2.878, 0.741, 13.63], [6.073, 9.755, 6.866], [5.161, 1.847, 12.771], [9.519, 5.755, 8.76], [6.605, 8.215, 6.714], [3.15, 3.108, 7.231], [6.627, 10.364, 8.282], [1.504, 2.949, 9.16], [10.481, 7.232, 6.869], [4.718, 1.29, 22.941], [6.964, 2.959, 17.067], [1.216, 8.011, 24.331], [1.213, 9.265, 22.748], [2.713, 2.712, 20.522], [6.464, 5.426, 23.231], [9.429, 8.91, 15.806], [1.218, 6.539, 22.943], [6.464, 4.052, 24.701], [8.212, 9.267, 22.748], [9.965, 5.428, 23.231], [4.717, 2.759, 24.333], [3.341, 6.975, 13.123], [1.2, 4.016, 20.665], [8.363, 9.383, 20.502], [6.856, 6.081, 17.253], [8.215, 6.542, 22.941], [7.553, 2.288, 19.696], [1.112, 5.273, 19.098], [1.218, 4.014, 22.751], [10.069, 7.986, 20.826], [6.502, 10.181, 20.995], [0.549, 7.567, 16.488], [9.829, 6.585, 19.366], [1.208, 9.162, 20.566], [2.967, 1.612, 24.759], [2.965, 4.053, 24.709], [4.507, 10.071, 18.888], [8.233, 4.712, 16.993], [9.961, 1.613, 24.758], [2.967, 6.863, 24.759], [6.492, 4.789, 21.019], [10.193, 2.739, 20.252], [4.551, 8.974, 17.06], [10.008, 10.474, 21.108], [6.465, 9.303, 24.706], [8.216, 1.295, 22.932], [4.716, 6.542, 22.939], [3.006, 10.429, 21.093], [9.963, 0.177, 23.232], [4.571, 3.84, 20.682], [6.464, 6.861, 24.758], [9.965, 6.863, 24.757], [4.721, 9.266, 22.746], [4.712, 4.014, 22.75], [2.965, 0.177, 23.231], [9.946, 5.22, 21.115], [2.877, 7.914, 20.299], [1.214, 1.29, 22.948], [4.735, 9.012, 20.652], [4.717, 8.011, 24.331], [0.736, 7.883, 18.544], [2.966, 9.304, 24.7], [8.215, 2.761, 24.327], [3.147, 1.21, 19.222], [4.997, 2.069, 19.879], [8.215, 4.019, 22.745], [6.47, 1.61, 24.756], [8.214, 8.012, 24.332], [9.964, 4.055, 24.702], [6.468, 0.174, 23.23], [2.974, 5.178, 21.105], [4.844, 7.491, 18.453], [8.366, 3.742, 20.662], [6.466, 6.303, 19.25], [8.288, 5.027, 19.119], [1.215, 2.763, 24.335], [1.366, 0.005, 19.076], [2.966, 5.425, 23.236], [9.96, 9.304, 24.703], [4.302, 1.702, 17.425], [9.557, 3.04, 17.469], [0.455, 0.665, 16.092], [7.588, 0.686, 12.625], [6.931, 4.419, 13.568], [0.948, 5.935, 15.288], [10.269, 1.398, 18.332], [3.274, 3.178, 14.207], [1.193, 8.899, 14.838], [8.499, 3.362, 12.596], [4.916, 7.805, 15.354], [6.936, 8.551, 14.949], [3.344, 10.108, 16.023], [4.745, 5.018, 19.105], [6.332, 1.406, 18.17], [5.906, 7.48, 20.792], [1.777, 2.211, 17.964], [2.971, 6.352, 18.685], [5.639, 4.606, 15.305], [9.664, 6.29, 17.271], [3.352, 9.104, 14.071], [2.604, 1.635, 15.914], [8.071, 7.687, 19.351], [6.307, 9.845, 16.646], [8.548, 0.038, 18.773], [3.851, 5.367, 15.059]]}, "structure_after_r2SCAN": {"cell_angstrom": [10.5, 10.5, 30.0], "elements": "O O O O O O O O O O Si O O Si O Si O Si Si Si O O Si O Si Si O O O O O O O O O Si Si Si Si O O O O Si Si Si Si O O O O O O Si O Si Si Si O Si Si O O O Si O O O O O O O O O Hf O O Hf O O O O Hf Hf O Hf Hf O O O O O O O Hf Hf Hf O O O Hf O O O O Hf O O O O O Hf Hf O O O O Hf O O O Hf Hf O O Hf Hf O O O Hf O Hf O O Hf Hf O Hf O Hf O O O O O Dy O Pa O O O O Dy O O Pa O O Pa O O Dy Dy O O O Pa", "tags": "111111010110011001101100110001111110100000001100101011010100010101000000212212122222111121121111122112211112221212222211212122112222211111212211111111111111111111111111", "positions_angstrom": [[9.983, 6.456, 13.267], [4.934, 4.914, 12.703], [9.612, 10.072, 11.073], [1.462, 0.421, 10.055], [10.062, 4.595, 10.93], [8.998, 4.63, 14.891], [4.453, 9.65, 7.003], [10.0, -0.005, 13.716], [8.537, 1.467, 6.554], [8.67, 6.847, 11.014], [10.387, 5.158, 14.19], [7.376, 3.233, 5.241], [0.946, 4.693, 7.243], [3.548, 1.961, 12.916], [5.79, 0.052, 10.813], [6.876, 3.673, 9.165], [5.668, 2.308, 6.766], [6.034, 0.363, 12.4], [1.601, 2.002, 10.495], [7.638, 4.477, 6.282], [7.497, 4.702, 10.225], [6.968, 2.12, 9.656], [7.037, 1.801, 6.026], [3.736, 7.984, 9.062], [10.623, 9.732, 15.027], [10.48, 10.304, 9.738], [4.227, 7.091, 6.655], [0.634, 2.072, 6.834], [2.06, 8.692, 7.136], [8.452, 8.637, 12.919], [0.437, 3.945, 13.277], [3.681, 5.721, 10.425], [3.246, 4.587, 16.772], [0.264, 2.171, 11.398], [7.369, 6.448, 13.408], [10.15, 5.696, 7.267], [8.634, 7.039, 12.608], [1.544, 3.213, 7.572], [5.978, 0.838, 9.413], [6.539, 0.26, 5.649], [0.088, 8.867, 8.969], [5.784, 6.479, 8.632], [7.687, 3.846, 7.78], [4.573, 2.698, 7.892], [4.248, 6.138, 11.931], [4.662, 6.86, 9.744], [0.469, 8.68, 7.387], [9.09, 5.178, 6.142], [5.272, 7.268, 11.219], [5.279, 3.87, 8.807], [5.601, 9.646, 13.369], [10.352, 9.984, 6.611], [2.902, 2.294, 11.437], [8.971, 10.154, 12.53], [9.738, 0.863, 8.741], [9.984, 3.419, 12.056], [5.798, 6.813, 7.024], [8.948, 5.474, 10.21], [4.536, 1.378, 8.848], [9.944, 0.983, 7.141], [3.575, 8.362, 7.473], [2.88, 7.154, 16.639], [6.461, 5.6, 6.195], [2.95, 0.587, 13.518], [6.073, 9.755, 6.866], [5.213, 1.761, 12.743], [9.519, 5.755, 8.76], [6.605, 8.215, 6.714], [3.15, 3.108, 7.231], [6.627, 10.364, 8.282], [1.504, 2.949, 9.16], [10.481, 7.232, 6.869], [4.927, 0.902, 22.678], [7.176, 2.572, 16.734], [1.425, 7.623, 24.068], [1.422, 8.877, 22.484], [2.983, 2.336, 20.415], [6.674, 5.039, 22.967], [9.626, 8.652, 15.768], [1.427, 6.152, 22.68], [6.673, 3.664, 24.437], [8.421, 8.879, 22.485], [10.174, 5.04, 22.967], [4.927, 2.372, 24.069], [3.273, 6.804, 13.036], [1.418, 3.59, 20.411], [8.524, 8.987, 20.252], [7.064, 5.683, 17.074], [8.424, 6.154, 22.677], [7.818, 1.971, 19.326], [1.321, 4.902, 18.898], [1.428, 3.626, 22.488], [10.267, 7.604, 20.614], [6.699, 9.859, 20.743], [0.715, 7.288, 16.351], [10.05, 6.203, 19.172], [1.403, 8.785, 20.319], [3.176, 1.224, 24.495], [3.174, 3.665, 24.446], [4.713, 9.783, 18.657], [8.44, 4.296, 16.821], [10.17, 1.225, 24.495], [3.176, 6.475, 24.495], [6.703, 4.427, 20.764], [10.384, 2.334, 20.107], [4.603, 8.643, 16.877], [10.19, 10.098, 20.809], [6.674, 8.915, 24.443], [8.425, 0.907, 22.669], [4.925, 6.154, 22.676], [3.215, 10.064, 20.837], [10.172, -0.211, 22.968], [4.8, 3.489, 20.436], [6.673, 6.473, 24.494], [10.174, 6.475, 24.493], [4.931, 8.878, 22.482], [4.922, 3.627, 22.486], [3.174, -0.211, 22.967], [10.165, 4.82, 20.868], [3.094, 7.551, 20.15], [1.424, 0.902, 22.684], [4.965, 8.631, 20.384], [4.926, 7.623, 24.067], [1.039, 7.499, 18.395], [3.175, 8.916, 24.436], [8.425, 2.373, 24.064], [3.326, 0.864, 19.066], [5.25, 1.734, 19.631], [8.425, 3.631, 22.482], [6.679, 1.222, 24.492], [8.424, 7.624, 24.068], [10.173, 3.667, 24.439], [6.677, -0.213, 22.967], [3.173, 4.823, 20.806], [5.01, 7.221, 18.346], [8.577, 3.367, 20.418], [6.687, 5.965, 19.034], [8.508, 4.693, 18.92], [1.425, 2.375, 24.072], [1.567, -0.358, 18.835], [3.176, 5.037, 22.972], [10.17, 8.916, 24.44], [4.45, 1.433, 17.253], [9.795, 2.734, 17.335], [0.626, 0.41, 16.032], [7.642, 0.561, 12.628], [6.904, 4.282, 13.492], [1.131, 5.689, 15.087], [10.39, 1.033, 18.226], [3.27, 3.031, 14.133], [1.321, 8.677, 14.685], [8.483, 3.207, 12.498], [4.99, 7.58, 15.127], [6.954, 8.381, 14.762], [3.424, 9.865, 15.905], [4.94, 4.709, 18.879], [6.482, 1.05, 17.91], [6.248, 7.182, 20.597], [1.914, 1.927, 17.946], [3.152, 5.994, 18.561], [5.554, 4.492, 15.174], [9.904, 5.958, 17.085], [3.424, 8.947, 13.908], [2.733, 1.454, 15.849], [8.31, 7.322, 19.063], [6.362, 9.582, 16.482], [8.685, -0.343, 18.524], [3.767, 5.24, 14.945]]}, "notes_on_the_results": {"known_limit": "Where our DFT code holds a lanthanide's 4f shell in the core, it uses pslibrary's PAW files with an added f projector. That projector was set by agreement with VASP, so a repeat in VASP isn't wholly independent. "}, "run_times": ["melt and quench of 2 cells with the learned potential PET-MAD, 64 runs (168 atoms): 2,068 to 5,717 s each on 4 vCPUs (AMD EPYC, Intel Xeon).", "r²SCAN relaxation in our DFT code, 128 runs (168 atoms): 324 to 1,745 s each on 16 vCPUs (AMD EPYC, Intel Xeon).", "HSE06 single point in our DFT code, 4 runs (168 atoms): 558 to 1,203 s each on 16 vCPUs (AMD EPYC, Intel Xeon)."]}